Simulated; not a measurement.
{"formula": "Eu3GaO6", "space_group": "Cmc2_1", "property": "electric field gradients and quadrupole couplings", "method": {"name": "r²SCAN", "program": "dft", "known_error": "In our tests on 74 crystals, none a known magnet or with a U, 83 quadrupole couplings lay typically 10% from the measured ones, but small ones can be far off, and in four salts with nearly degenerate d orbitals Fe's Mössbauer splittings were mostly 1.6 to 3 times too large."}, "notes": ["The gradients are for atoms at rest. Vzz is the tensor's principal value of largest size. A coupling is the size of eQVzz/h, for the isotope's tabulated quadrupole moment Q (Stone, IAEA, INDC(NDS)-0833, 2021). A site's number counts its element's sites in the structure's order.", "Spin–orbit coupling is left out, which can move the gradients at and beside Eu. In our tests it moved some heavy elements' by next to nothing, and Bi's in Bi₂Se₃ by over half.", "The gradients are those of the magnetic state, whose order, uneven filling of the orbitals or slight distortion can give a site a gradient or an asymmetry that the structure's symmetry forbids. Where it makes a site's atoms differ, the largest is given. An NQR line leaves out the hyperfine field of that order, which would split it.", "The remaining notes are on the crystal's structure and ground state.", "r²SCAN puts Eu's filled 4f levels too high, which narrows the gap of a compound of divalent Eu or closes it, and its volume can be 5% too small. It also binds trivalent Eu too weakly, by about 0.6 eV for each Eu atom beyond its usual error, in our test against measurement.", "Beside the open 4f shell of trivalent Ce, Eu or Yb, the gap in r²SCAN usually opens at the 4f levels, and was 4 to 8 times too narrow in our tests on five oxides.", "r²SCAN can choose the wrong magnetic order, or give one to a crystal that really has none."], "caution": "Some of these results are doubtful; see the notes after them.", "values": {"sites": {"Eu1": {"Vzz_1e21_V_per_m2": null}, "Eu2": {"Vzz_1e21_V_per_m2": null}, "Ga": {"Vzz_1e21_V_per_m2": -4.64, "asymmetry": 0.66, "Vzz_axis": "towards a neighbouring O", "isotope": "69Ga", "quadrupole_coupling_size_MHz": 19.2, "highest_NQR_line_MHz": 10.3}, "O1": {"Vzz_1e21_V_per_m2": 6.83, "asymmetry": 0.18, "isotope": "17O", "quadrupole_coupling_size_MHz": 4.23, "highest_NQR_line_MHz": 1.26}, "O2": {"Vzz_1e21_V_per_m2": 4.45, "asymmetry": 0.39, "isotope": "17O", "quadrupole_coupling_size_MHz": 2.76, "highest_NQR_line_MHz": 0.804}, "O3": {"Vzz_1e21_V_per_m2": 4.78, "asymmetry": 0.09, "isotope": "17O", "quadrupole_coupling_size_MHz": 2.96, "highest_NQR_line_MHz": 0.886}, "O4": {"Vzz_1e21_V_per_m2": 0.74, "asymmetry": 0.91, "isotope": "17O", "quadrupole_coupling_size_MHz": 0.461, "highest_NQR_line_MHz": 0.124}}}, "structure": {"cell": {"a": 9.028, "b": 11.371, "c": 5.489}, "sites": [["Eu", "4a", 0, 0.1053, 0], ["Eu", "8b", 0.1928, 0.3939, 0.0399], ["Ga", "4a", 0, 0.308, 0.5778], ["O", "4a", 0, 0.2859, 0.247], ["O", "4a", 0, 0.4581, 0.7134], ["O", "8b", 0.1542, 0.237, 0.7517], ["O", "8b", 0.1597, 0.0156, 0.2725]], "relaxed_in": "r²SCAN", "starting_structure": "a measured one from the Crystallography Open Database"}, "ground_state": {"method": "r²SCAN", "program": "dft", "energy_above_hull_meV_per_atom": 0, "magnetic_order": "ferromagnetic"}, "notes_on_the_results": {"notes": ["In 10²¹ V/m², Vzz comes out as +3.27 (asymmetry 0.67) at Eu1 and −9.07 (asymmetry 0.84) at Eu2. That isn't given as a value, since the f shell isn't half full, and this calculation can't be relied on for which of its orbitals are filled.", "By Löwdin's projections, Ga's p orbital along the axis of Vzz holds 0.47 electrons, and the two across it 0.43 each on average. These counts move charge from anions to cations, so they compare only between sites with like neighbours, and to about 0.03 electron. In our tests an imbalance of under 0.2 electron followed the gradient poorly.", "Where the asymmetry is near 1, Vzz's sign and axis say little.", "The remaining notes are on the crystal's structure and ground state.", "Its Eu has a moment of about 6 μB, which marks it as trivalent, or nearly so. The real trivalent ion has no moment in its ground state, since its orbital moment, which is left out here, cancels its spin. r²SCAN also puts its one empty majority-spin 4f level at or just above the Fermi level, which closes any real gap or makes it far too narrow."]}, "run_times": {"this_property": ["r²SCAN single point with electric field gradients (20 atoms, 128 k-points, spin-polarised): 2.6 min on 16 vCPUs (AMD EPYC).", "r²SCAN single point (20 atoms, 128 k-points, spin-polarised): 1.8 min on 16 vCPUs (AMD EPYC).", "Together these used 72 vCPU-minutes."]}}